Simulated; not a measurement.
{"formula": "Cd2Sn2AsP3", "space_group": "C2", "property": "electric field gradients and quadrupole couplings", "method": {"name": "r²SCAN+rVV10", "program": "dft", "known_error": "In our tests on 74 crystals, 83 quadrupole couplings of various elements lay typically 10% from the measured ones, and within 25% four times in five, though small ones can be far off."}, "notes": ["The gradients are for atoms at rest. Vzz is the tensor's principal value of largest size. A coupling is the size of eQVzz/h, for the isotope's tabulated quadrupole moment Q (Stone, IAEA, INDC(NDS)-0833, 2021). A site's number counts its element's sites in the structure's order.", "Spin–orbit coupling is left out, which can move the gradients at and beside Sn. In our tests it moved some heavy elements' by next to nothing, and Bi's in Bi₂Se₃ by over half."], "caution": "Some of these results are doubtful; see the notes after them.", "values": {"sites": {"Cd": {"Vzz_1e21_V_per_m2": 3.29, "asymmetry": 0.38}, "Sn": {"Vzz_1e21_V_per_m2": 0.57, "asymmetry": 0.38}, "As": {"Vzz_1e21_V_per_m2": -15.9, "asymmetry": 0.67, "Vzz_axis": "at 88° to its shortest bond (to Sn)", "isotope": "75As", "quadrupole_coupling_size_MHz": 119, "highest_NQR_line_MHz": 64.0}, "P1": {"Vzz_1e21_V_per_m2": -5.87, "asymmetry": 0.85}, "P2": {"Vzz_1e21_V_per_m2": -6.15, "asymmetry": 0.76}}}, "structure": {"cell": {"a": 13.079, "b": 5.939, "c": 5.977, "beta": 116.97}, "sites": [["Cd", "4c", 0.1297, 0, 0.8697], ["Sn", "4c", 0.1256, 0.511, 0.3785], ["As", "2a", 0, 0.2561, 0], ["P", "2b", 0, 0.751, 0.5], ["P", "4c", 0.2505, 0.2596, 0.7409]], "relaxed_in": "r²SCAN+rVV10", "starting_structure": "a calculated one from the Open Quantum Materials Database"}, "ground_state": {"method": "r²SCAN+rVV10", "program": "dft", "energy_above_hull_meV_per_atom": 2, "magnetic_order": "none"}, "notes_on_the_results": {"notes": ["By Löwdin's projections, As's p orbital along the axis of Vzz holds 1.61 electrons, and the two across it 1.22 each on average. These counts move charge from anions to cations, so they compare only between sites with like neighbours, and to about 0.03 electron. In our tests such counts followed large changes of a gradient, but not always those of about 10%.", "Where the asymmetry is near 1, Vzz's sign and axis say little.", "The remaining notes are on the crystal's structure and ground state.", "At its size, the gap in r²SCAN+rVV10 is typically 20 to 40% too narrow, by our tests, and can be under half the real one."]}, "run_times": {"this_property": ["r²SCAN+rVV10 single point with electric field gradients (8 atoms, 200 k-points): 26 s on 4 vCPUs (AMD EPYC).", "r²SCAN+rVV10 single point (8 atoms, 200 k-points): 28 s on 4 vCPUs (AMD EPYC).", "Together these used 3.6 vCPU-minutes."]}}